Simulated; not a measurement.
{"title": "A matched pair for the selective deposition of Cu: Cu(hfac)₂, with SiMe₃(NMe₂) as the inhibitor, on Cu(111) and on SiO₂", "precursor": "Cu(hfac)₂ [bis(hexafluoroacetylacetonato)copper]", "inhibitor": "SiMe₃(NMe₂) [(dimethylamino)trimethylsilane]", "co-reactant": "H₂ [hydrogen]", "series": ["Selective deposition: each precursor, after SiMe₃(NMe₂) [(dimethylamino)trimethylsilane], on two surfaces. The first is bare Cu(111), and the second is amorphous SiO₂ with 4.1 OH per nm²"], "method": "Plane-wave PAW DFT, on periodic slabs. Learned potentials quenched any glass and proposed the poses and paths, and r²SCAN+rVV10 refined the lowest, so it gives the structures, bond lengths and charges. The other functionals' energies are single points on those structures, with hybrids only where the slab has a gap. A lower pose or path may exist, and only a few sorts of first reaction were searched. On a layer those were up to three sorts at what is left of the surface, and one attack on the inhibitor.", "known_errors": "Such calculations failed our test of whether they predict a measured selectivity. A kinetic rule, which we fixed beforehand, turned their energies into a call of growth on one surface, on the other, or with no selectivity. It was right for 22 of 50 published cases (44%), where always saying “no selectivity” is right for 25. Of the 25 selective cases it got 6 and had 3 backwards, and it called 9 of the other 25 selective. Where all the functionals agreed it was right for 19 of 38. On 24 further cases it got 11, as does that same guess. This tests the slabs, the energies and that rule together, and says nothing of any one energy's accuracy. The simpler comparisons of rates that are given here weren't tested themselves, and neither they nor the methods' agreement should be read as a forecast of whether or where a film grows. Each surface is one small, ideal patch, which is taken to stay as it is. A rate is that of the most reactive site that was found, however scarce, so a face with few such sites can seem as reactive as one with many. Steps, grain boundaries, dirt, later reactions, the precursor's decomposition in the gas and the growth of nuclei are left out, so a ratio of first steps' rates isn't a film's selectivity. This method's transition states missed our check against measurements: r²SCAN+rVV10 put 18 of 19, mostly of small molecules on silicon and metals, lower against the gas than experiments do, and was off by 0.38 eV on average (76% of their mean size, or 3.7 decades in a rate at 250 °C), and rev-vdW-DF2 by 0.30 eV (59%). A second check judged r²SCAN+rVV10's mean errors by pass marks that we fixed beforehand. Its measurements are mostly of small molecules, and its desorptions mostly of weakly bound ones, near 200 K. The 55 free-energy barriers to desorption from metals were 22% off, mostly too high, which passes, but is no better than guessing one value for all (rev-vdW-DF2 was 30% off, mostly too low, and misses). Without Au and Ag r²SCAN+rVV10's error is 32%, which would miss. The 31 on bare oxides and graphite were 18% off, which passes (rev-vdW-DF2 was 29% off, and misses). The 20 prefactors of desorption were 1.5 decades off, mostly too high, which only just passes, but is no better than guessing one value for all. The 16 free-energy barriers to a first reaction on metals were 26% off, mostly too low, which misses (rev-vdW-DF2 was 26% off, mostly too low, and misses). The 14 free-energy barriers to a layer's decomposition on metals were 51% off, mostly too high, which misses, and is no better than guessing one value for all (rev-vdW-DF2 was 50% off, and misses). The worst was four times too high, in a perfect layer that left its fragments no free site, and 3 more layers gave no value. The 10 chances that a precursor reacts at a collision were 4.2 decades off, too high in 8, which misses, and is no better than guessing one value for all (rev-vdW-DF2 was 4.0 decades off, too high in 8, and misses). About half of those references are our estimates from the dose that saturates a face, whereas the calculation is for its best site. The 12 chances that H₂ or CH₄ reacts at a collision with a metal were 1.6 decades off, too high in 12, which passes (rev-vdW-DF2 was 1.0 decades off, too high in 10, and passes). The 43 full layers' densities were 27% off, which misses. On metals the outcome was right for 42 of 43 molecules that react on heating, and 18 of 27 that leave whole, which misses. Another 5 of its slowest cases hadn't ended. No rate was checked for a precursor of Mo, Ru or Hf, on a native oxide, or for any precursor on a layer. The SiO₂ slab isn't in its lowest form. The values here count from the slab as it was prepared, unless they say otherwise.", "definitions": "Energies are electronic ones, in eV, with no zero-point term. A binding energy, a top and a reaction energy count from the surface and the molecule apart, and are negative where they lie lower. A reaction's top is its highest saddle, or what stands in for one, and its products may lie higher still. Its barrier is that top above the whole molecule's bound state, as it's given. No barrier was searched between that state and the gas or a path's start, so the desorption barrier is taken as the binding's size. A reaction's values are those of the site where its path was followed, and its product may lie lower at another. A table of the fastest reaction's rates takes each method's own fastest at each temperature. But on a layer each reaction's way in from the gas was followed too, and gives the top where it's the harder step. A layer's loss counts from the intact layer, with any co-reactant apart. It's that of one of the better-held molecules, so a weaker one may go sooner, and the last ones later. A method that has no value for it is given r²SCAN+rVV10's in the fates. Those and the uptakes are a freshly dosed layer's, before any co-reactant. A star marks what is bound to the surface, and ·H a molecule or ligand that has taken up a hydrogen.", "rates": {"about": "Rates are by transition-state theory, from each named method's energies on r²SCAN+rVV10's structures, with a value for each temperature. The spread is the range of the methods' logarithms. rev-vdW-DF2 and optB88-vdW are close kin, so their agreement shows little. Gases are ideal, with their translation, rigid rotation, symmetry number and spin. Calculated vibrations are r²SCAN+rVV10's harmonic ones, of the whole molecule and of the surface's light atoms that it engages. A small imaginary one counts as real, and any under 50 cm⁻¹ is raised to that. Estimated vibrations come from a rule of ours, which turns a gas's rigid motions into soft vibrations and is fitted to calculated ones, so their prefactors are only typical ones. On 919 calculated states, most of them outside that fit, it misses the free energy's thermal part by 12% on average (about 13-fold in a rate at 280 °C), and by far more with bulky ligands, so it's shifted to match a like calculated state where there is one. For a bulky precursor that is bonded or reacting on an insulator's layer, that shift instead comes from fits of ours to how tightly its structure is held, made on about 4,000 calculated states. With each face left out in turn, they miss those states' thermal part by 5% on average (about threefold in a rate at 250 °C). They're less sure in the most crowded states, and at a top that is no saddle. Every site is taken to cover 0.2 nm², to match the calculated one, to ignore its neighbours and to trap each molecule that strikes it while it's empty. Desorption follows from that by detailed balance. “At once” marks a constant over kT/h, about 10¹³ s⁻¹, where this theory fails and no spread is given. A reaction's rate is how fast an unreacted site is converted for good, if that were its only reaction. A product can fall back until its by-product leaves, or until a further step uses it up, which is assumed to take a second. Only the time that a site spends unreacted is counted, so a rate can exceed that step's. A layer's group that leaves as a molecule counts as lost only once it's in the gas. An H atom that splits off an arriving molecule on a metal is assumed not to return. The rate includes the wait for a molecule, so it can't exceed the collisions, and methods that all reach that limit may still differ on the barrier. Tunnelling, other conformers and a weakly bound molecule's free gliding are left out, so the spread isn't the whole error. These are single steps on an ideal face, and not rates of growth.", "celsius": [150, 250, 350], "pressures_Pa": {"precursor": 10, "inhibitor": 100, "co-reactant": 100}}, "surfaces": {"Cu(111)": {"is": "bare Cu(111)", "work_function_eV": {"r²SCAN+rVV10": 4.94}}, "SiO₂": {"is": "amorphous SiO₂ with 4.1 OH per nm²", "note": "This is one patch of 1.5 nm² of one glass, whose sites differ from each other and from other patches'. It has strained small rings, and hollows about 5 Å deep.", "slab's_band_edges_from_the_vacuum_eV": {"r²SCAN+rVV10": {"highest_filled": -8.15, "lowest_empty": -1.93}, "HSE06-D3(BJ)": {"highest_filled": -9.09, "lowest_empty": -1.75}}}}, "precursor_on_the_clean_surfaces": {"Cu(111)": {"cell": "1.48 nm², 108 atoms before the gas, 3×3 k-points and 570 eV", "doubts": ["Some of these results are doubtful; see the notes after them."], "whole_molecule": {"held_by": "4 bonds between its Cu and the face's Cu and 2 bonds between its O and the face's Cu", "shortest_distances_Å": {"its Cu to the face's Cu": 2.39, "its O to the face's Cu": 2.12}, "its_most_stretched_bond": "Cu–O, by 26%", "bader_charge_of_the_bound_molecule_e": -0.99, "binding_energy_eV": {"r²SCAN+rVV10": -1.92, "rev-vdW-DF2": -1.36, "optB88-vdW": -1.8, "spread": "0.56 eV (29%)"}, "vibrations": "calculated", "desorption": {"log10_prefactor_per_second_at_250_C": 16.6, "log10_rate_constant_per_second": {"r²SCAN+rVV10": [-5.7, -1.5], "rev-vdW-DF2": [0.9, 3.9, 5.9], "optB88-vdW": [-4.3, -0.3, 2.4]}}}, "fastest_reaction_by_r²SCAN+rVV10_at_250_C": {"equation": "Cu(hfac)₂ → Cu(hfac)* + hfac*", "doubts": ["Some of these results are doubtful; see the notes after them."], "sort": "scission of its Cu–hfac bond", "lengths_at_its_top_Å": {"Cu–O, parting": 2.48}, "bader_charge_of_the_gas's_atoms_at_its_end_e": -1.17, "barrier_eV": {"r²SCAN+rVV10": 0.06, "rev-vdW-DF2": 0.03, "optB88-vdW": 0.05, "spread": "0.03 eV"}, "top_eV": {"r²SCAN+rVV10": -1.86, "rev-vdW-DF2": -1.33, "optB88-vdW": -1.76, "spread": "0.53 eV (28%)"}, "reaction_energy_eV": {"r²SCAN+rVV10": -2.2, "rev-vdW-DF2": -1.67, "optB88-vdW": -2.03, "spread": "0.53 eV (24%)"}, "vibrations": "calculated", "log10_prefactor_per_second_at_250_C": 11.8, "notes_on_the_results": {"doubts": ["By r²SCAN+rVV10 at 250 °C its product mostly falls back, so its rate rests on the assumed further step, and would be higher if that is quicker, as when its parts move apart on the metal or one of them desorbs.", "Its reaction energy is that of a lower form of the product, to which no way was calculated."]}}, "notes_on_the_results": {"doubts": ["The bound molecule has a bond far longer than in the gas (Cu–O, by 26%), so it's only loosely called whole.", "The lowest pose, at -2.16 eV in r²SCAN+rVV10, has one of the molecule's own bonds open. It isn't taken as the bound molecule, as a reaction's path opens such a bond on its way. That can be easy, and a molecule that settles in that pose is held more firmly, and may face higher barriers, than is given."]}}, "SiO₂": {"cell": "2.90 nm², 202 atoms before the gas, 1×1 k-points and 570 eV", "whole_molecule": {"held_by": "no bond or hydrogen bond, going by distances", "shortest_distances_Å": {"its Cu to the face's O": 2.37}, "bader_charge_of_the_bound_molecule_e": -0.06, "binding_energy_eV": {"r²SCAN+rVV10": -1.41, "optB88-vdW": -1.59, "HSE06-D3(BJ)": -1.27, "ωB97M-V": -1.44}, "vibrations": "calculated", "desorption": {"log10_prefactor_per_second_at_250_C": 18.6, "log10_rate_constant_per_second": {"r²SCAN+rVV10": [3.0, 6.0, 8.0], "rev-vdW-DF2": [6.8, 9.1, 10.6], "optB88-vdW": [0.9, 4.3, 6.6], "HSE06-D3(BJ)": [4.7, 7.4, 9.2], "ωB97M-V": [2.7, 5.8, 7.8], "spread": [5.9, 4.8, 4.0]}}}, "fastest_reaction_by_r²SCAN+rVV10_at_250_C": {"equation": "O–H* + Cu(hfac)₂ → O–Cu(hfac)* + Hhfac", "sort": "exchange of its hfac with the face's O–H", "lengths_at_its_top_Å": {"H–O, forming": 1.07, "Cu–O, forming": 1.96}, "barrier_eV": {"r²SCAN+rVV10": 0.98, "rev-vdW-DF2": 0.92, "optB88-vdW": 1.01, "HSE06-D3(BJ)": 0.93, "ωB97M-V": 1.07, "spread": "0.15 eV (15%)"}, "top_eV": {"r²SCAN+rVV10": -0.43, "rev-vdW-DF2": -0.17, "optB88-vdW": -0.58, "HSE06-D3(BJ)": -0.34, "ωB97M-V": -0.37, "spread": "0.41 eV (95%)"}, "reaction_energy_with_the_by_product_in_the_gas_eV": {"r²SCAN+rVV10": 0.22, "rev-vdW-DF2": 0.22, "optB88-vdW": 0.03, "HSE06-D3(BJ)": 0.1, "ωB97M-V": 0.15, "spread": "0.19 eV (86%)"}, "desorption_barrier_of_the_by_product_eV": {"r²SCAN+rVV10": 0.66, "rev-vdW-DF2": 0.39, "optB88-vdW": 0.63, "HSE06-D3(BJ)": 0.44, "ωB97M-V": 0.58, "spread": "0.27 eV (41%)"}, "vibrations": "calculated", "log10_prefactor_per_second_at_250_C": 11.9}}}, "inhibitor_on_the_clean_surfaces": {"Cu(111)": {"cell": "0.88 nm², 64 atoms before the gas, 4×4 k-points and 510 eV", "whole_molecule": {"held_by": "no bond or hydrogen bond, going by distances", "shortest_distances_Å": {"its N to the face's Cu": 2.36}, "its_most_stretched_bond": "Si–N, by 4%", "bader_charge_of_the_bound_molecule_e": 0.0, "binding_energy_eV": {"r²SCAN+rVV10": -0.93, "rev-vdW-DF2": -0.66, "optB88-vdW": -0.81, "spread": "0.27 eV (29%)"}, "vibrations": "calculated", "desorption": {"log10_prefactor_per_second_at_250_C": 18.0, "log10_rate_constant_per_second": {"r²SCAN+rVV10": [7.8, 9.7, 11.0], "rev-vdW-DF2": [11.0, 12.4, "at once"], "optB88-vdW": [9.2, 10.9, 12.0], "spread": [2.7, null]}}}, "fastest_reaction_by_r²SCAN+rVV10_at_250_C": {"equation": "SiMe₃(NMe₂) → C₅H₁₄NSi* + H*, by C–H scission", "doubts": ["Some of these results are doubtful; see the notes after them."], "sort": "scission of one of its C–H bonds", "lengths_at_its_top_Å": {"C–H, parting": 2.1}, "bader_charge_of_the_gas's_atoms_at_its_end_e": -0.26, "barrier_eV": {"r²SCAN+rVV10": 0.96, "rev-vdW-DF2": 0.87, "optB88-vdW": 0.94, "spread": "0.09 eV (9%)"}, "top_eV": {"r²SCAN+rVV10": 0.03, "rev-vdW-DF2": 0.21, "optB88-vdW": 0.13, "spread": "0.18 eV"}, "reaction_energy_eV": {"r²SCAN+rVV10": -0.37, "rev-vdW-DF2": -0.09, "optB88-vdW": -0.17, "spread": "0.28 eV (76%)"}, "vibrations": "calculated", "log10_prefactor_per_second_at_250_C": 13.2, "notes_on_the_results": {"doubts": ["By r²SCAN+rVV10 at 250 °C its H could return within a second, so its rate holds only if that H is carried off."]}}, "log10_rate_of_the_fastest_reaction_per_site_per_second": {"r²SCAN+rVV10": [0.8, 0.7, 0.7], "rev-vdW-DF2": [-1.3, -1.0, -0.8], "optB88-vdW": [-0.3, -0.2, -0.1], "spread": [2.1, 1.7, 1.5]}, "other_reactions": [{"equation": "SiMe₃(NMe₂) → SiMe₃* + NMe₂*", "r²SCAN+rVV10": {"reaction_energy_eV": -0.45}}]}, "SiO₂": {"cell": "1.45 nm², 101 atoms before the gas, 1×1 k-points and 540 eV", "whole_molecule": {"held_by": "1 hydrogen bond between its N and the face's H", "shortest_distances_Å": {"its N to the face's H": 1.61}, "its_most_stretched_bond": "Si–N, by 3%", "bader_charge_of_the_bound_molecule_e": 0.12, "binding_energy_eV": {"r²SCAN+rVV10": -1.08, "rev-vdW-DF2": -1.06, "optB88-vdW": -1.3, "HSE06-D3(BJ)": -1.18, "ωB97M-V": -1.06, "spread": "0.24 eV (22%)"}, "vibrations": "calculated", "desorption": {"log10_prefactor_per_second_at_250_C": 18.4, "log10_rate_constant_per_second": {"r²SCAN+rVV10": [6.5, 8.8, 10.3], "rev-vdW-DF2": [6.8, 9.0, 10.5], "optB88-vdW": [4.0, 6.7, 8.6], "HSE06-D3(BJ)": [5.4, 7.9, 9.6], "ωB97M-V": [6.9, 9.1, 10.6], "spread": [2.4, 2.0]}}}, "fastest_reaction_by_r²SCAN+rVV10_at_250_C": {"equation": "O–H* + SiMe₃(NMe₂) → O–SiMe₃* + HNMe₂", "doubts": ["Some of these results are doubtful; see the notes after them."], "sort": "exchange of its NMe₂ with the face's O–H", "lengths_at_its_top_Å": {"O–H, parting": 2.16, "H–N, forming": 1.02, "Si–O, forming": 1.93}, "barrier_eV": {"r²SCAN+rVV10": 0.45, "rev-vdW-DF2": 0.48, "optB88-vdW": 0.43, "HSE06-D3(BJ)": 0.54, "ωB97M-V": 0.38, "spread": "0.16 eV (36%)"}, "top_eV": {"r²SCAN+rVV10": -0.64, "rev-vdW-DF2": -0.59, "optB88-vdW": -0.87, "HSE06-D3(BJ)": -0.64, "ωB97M-V": -0.68, "spread": "0.28 eV (44%)"}, "reaction_energy_with_the_by_product_in_the_gas_eV": {"r²SCAN+rVV10": -0.99, "rev-vdW-DF2": -0.92, "optB88-vdW": -1.02, "HSE06-D3(BJ)": -1.01, "ωB97M-V": -1.0, "spread": "0.10 eV (10%)"}, "desorption_barrier_of_the_by_product_eV": {"r²SCAN+rVV10": 0.51, "rev-vdW-DF2": 0.47, "optB88-vdW": 0.66, "HSE06-D3(BJ)": 0.54, "ωB97M-V": 0.54, "spread": "0.19 eV (37%)"}, "vibrations": "calculated", "log10_prefactor_per_second_at_250_C": 12.1, "notes_on_the_results": {"doubts": ["An approximate top stands in for its transition state, so its rate is rough.", "Its top is a saddle that a separate search of ours found, and wasn't converged again here."]}}, "log10_rate_of_the_fastest_reaction_per_site_per_second": {"r²SCAN+rVV10": [4.4, 3.3], "rev-vdW-DF2": [3.8, 2.8, 2.2], "optB88-vdW": [5.2, 5.1, 4.4], "HSE06-D3(BJ)": [4.1, 3.3], "ωB97M-V": [4.8, 3.7]}}}, "inhibitor_layers": {"Cu(111)": {"form": "a layer of SiC₅H₁₄N from SiMe₃(NMe₂), held by C–Cu bonds (SiMe₃(NMe₂) → SiC₅H₁₄N* + ½ H₂)", "height_Å": 6.2, "bonds_to_the_face": {"C–Cu": {"for_each_molecule": 1.5, "mean_Å": 2.17}, "N–Cu": {"for_each_molecule": 0.2, "mean_Å": 2.19}}, "share_of_the_face_hidden_from_above": 0.98, "widest_opening_from_above_Å": 0.5, "widest_opening_with_one_missing_Å": 5.2, "energy_of_adding_the_first_eV": {"r²SCAN+rVV10": -0.1, "rev-vdW-DF2": 0.21, "optB88-vdW": 0.15, "spread": "0.31 eV (310%)"}, "notes_on_the_results": {"doubts": ["By r²SCAN+rVV10 this form wouldn't be taken up in 100 s at 100 Pa and then stay for a second, between 100 and 300 °C, so the layer may not form.", "At 200 °C, with the inhibitor at 100 Pa and what it gives off at 0.1 Pa, this layer's free energy is about 2.2 eV a cell above that of the clean face, by r²SCAN+rVV10 and a lone molecule's thermal terms. So it would fill only with more of the inhibitor, or less of that gas."]}}, "SiO₂": {"form": "a layer of SiC₃H₉ from SiMe₃(NMe₂), held by Si–O bonds, in place of some of the face's H (SiMe₃(NMe₂) + H* → SiC₃H₉* + C₂H₇N)", "molecules_in_the_cell": 4, "molecules_per_nm2": 2.8, "height_Å": 3.1, "bonds_to_the_face": {"Si–O": {"for_each_molecule": 1.0, "mean_Å": 1.67}}, "share_of_the_face_hidden_from_above": 0.79, "widest_opening_with_one_missing_Å": 5.1, "face's_protons_left_in_the_cell": {"O–H": 2}, "energy_of_adding_the_first_eV": {"r²SCAN+rVV10": -1.06, "rev-vdW-DF2": -0.97, "optB88-vdW": -1.11, "HSE06-D3(BJ)": -1.12, "ωB97M-V": -1.06, "spread": "0.15 eV (14%)"}, "loss_by_heat": {"equation": "C₃H₉OSi* + H* → C₃H₁₀OSi", "doubts": ["Some of these results are doubtful; see the notes after them."], "top_eV": {"r²SCAN+rVV10": 1.49, "rev-vdW-DF2": 1.39, "optB88-vdW": 1.46, "HSE06-D3(BJ)": 1.59, "ωB97M-V": 1.52, "spread": "0.20 eV (13%)"}, "reaction_energy_with_the_by_product_in_the_gas_eV": {"r²SCAN+rVV10": 2.16, "rev-vdW-DF2": 1.95, "optB88-vdW": 2.21, "HSE06-D3(BJ)": 2.31, "ωB97M-V": 2.17, "spread": "0.36 eV (17%)"}, "vibrations": "calculated and estimated", "log10_rate_per_molecule_per_second": {"r²SCAN+rVV10": [-5.6], "rev-vdW-DF2": [-3.7, -0.4, 1.9], "optB88-vdW": [-6.0, -1.5, 1.2], "HSE06-D3(BJ)": [-7.2, -2.5, 0.2], "ωB97M-V": [-5.7, -1.7, 0.8]}, "notes_on_the_results": {"doubts": ["Its top has no imaginary vibration among the atoms that were moved, so it's very flat, or needs more of the face to move.", "A path with a saddle 0.28 eV lower was passed over, for its poorer product or its other stages.", "The step C₃H₉OSi* + H* → C₃H₁₀OSi uses up a cell's 2 remaining acidic H, so by itself it can take at most 2 of its 4 molecules, and only thins the layer.", "The layer is crowded, in that its weakest molecule gains 0.4 eV less than a lone one in r²SCAN+rVV10. Any one molecule's loss can relieve that, so a fast loss may only thin the layer."]}}, "loss_by_H₂": {"equation": "C₃H₉Si* + H₂ → C₃H₁₀Si + H*", "doubts": ["Some of these results are doubtful; see the notes after them."], "top_eV": {"r²SCAN+rVV10": 2.46, "rev-vdW-DF2": 2.38, "optB88-vdW": 2.44, "HSE06-D3(BJ)": 2.45, "ωB97M-V": 2.59, "spread": "0.21 eV (9%)"}, "reaction_energy_with_the_by_product_in_the_gas_eV": {"rev-vdW-DF2": 1.13, "HSE06-D3(BJ)": 1.21, "ωB97M-V": 1.29}, "vibrations": "calculated", "log10_rate_per_molecule_per_second": {"rev-vdW-DF2": [-24.9, -19.4, -15.7], "optB88-vdW": [-25.6, -20.0, -16.1], "HSE06-D3(BJ)": [-25.7, -16.2], "ωB97M-V": [-27.4, -21.4, -17.4]}, "notes_on_the_results": {"doubts": ["The layer is crowded, in that its weakest molecule gains 0.4 eV less than a lone one in r²SCAN+rVV10. Any one molecule's loss can relieve that, so a fast loss may only thin the layer."]}}}}, "precursor_on_a_full_layer": {"Cu(111)": "It wasn't calculated, since this layer isn't shown to stay at any of these temperatures, by any of the methods.", "SiO₂": {"note": "These take the layer as given, though r²SCAN+rVV10 doesn't show it to stay at 350 °C.", "cell": "1.45 nm², with 149 atoms in the slab and its layer, 1×1 k-points and a cutoff of 570 eV", "doubts": ["Some of these results are doubtful; see the notes after them."], "whole_molecule": {"held_by": "no bond or hydrogen bond, going by distances", "shortest_distances_Å": {"its Cu to an inhibitor's H": 2.56}, "height_of_its_Cu_above_the_undisturbed_layer's_highest_heavy_atom_Å": 2.2, "bader_charge_of_the_bound_molecule_e": -0.06, "binding_energy_eV": {"r²SCAN+rVV10": -0.87, "rev-vdW-DF2": -0.69, "optB88-vdW": -1.16, "HSE06-D3(BJ)": -0.75, "spread": "0.47 eV (54%)"}, "vibrations": "estimated", "desorption": {"log10_prefactor_per_second_at_250_C": 18.5, "log10_rate_constant_per_second": {"r²SCAN+rVV10": [9.5, 11.2, 12.4], "rev-vdW-DF2": [11.5, 12.9, "at once"], "optB88-vdW": [6.1, 8.5, 10.1], "HSE06-D3(BJ)": [10.9, 12.4, "at once"], "spread": [5.4, 4.4, null]}}}, "fastest_reaction_by_r²SCAN+rVV10_at_250_C": {"equation": "O–H* + Cu(hfac)₂ → O–Cu(hfac)* + Hhfac", "sort": "exchange of its hfac with the face's O–H", "lengths_at_its_top_Å": {"O–H, parting": 1.26, "H–O, forming": 1.17, "Cu–O, forming": 1.94}, "barrier_eV": {"r²SCAN+rVV10": 2.17, "rev-vdW-DF2": 2.32, "optB88-vdW": 2.19, "HSE06-D3(BJ)": 2.41, "spread": "0.24 eV (11%)"}, "top_eV": {"r²SCAN+rVV10": 1.3, "rev-vdW-DF2": 1.63, "optB88-vdW": 1.04, "HSE06-D3(BJ)": 1.66, "spread": "0.62 eV (48%)"}, "reaction_energy_with_the_by_product_in_the_gas_eV": {"r²SCAN+rVV10": 0.64, "rev-vdW-DF2": 0.85, "optB88-vdW": 0.6, "HSE06-D3(BJ)": 0.72, "spread": "0.25 eV (39%)"}, "desorption_barrier_of_the_by_product_eV": "The products lie under 0.1 eV higher apart than where the path ended, which may be a strained state.", "vibrations": "estimated", "log10_prefactor_per_second_at_250_C": 12.1}, "log10_rate_of_the_fastest_reaction_per_site_per_second": {"r²SCAN+rVV10": [-17.7, -14.9, -12.9], "rev-vdW-DF2": [-21.6, -18.0, -15.5], "optB88-vdW": [-14.6, -12.3, -10.7], "HSE06-D3(BJ)": [-21.9, -18.3, -15.8], "spread": [7.3, 6.0, 5.1]}, "other_reactions": [{"equation": "O–[C₃H₉Si]* + Cu(hfac)₂ → O–Cu(hfac)* + [C₃H₉Si]hfac, where the inhibitor's group is in square brackets", "r²SCAN+rVV10": {"reaction_energy_with_the_by_product_in_the_gas_eV": 0.89}}], "notes_on_the_results": {"doubts": ["The bound precursor comes within 2.8 Å of its periodic image, so its energy includes that contact."]}}}, "precursor_on_a_layer_with_one_molecule_missing": {"Cu(111)": "It wasn't calculated, since this layer isn't shown to stay at any of these temperatures, by any of the methods.", "SiO₂": {"note": "These take the layer as given, though r²SCAN+rVV10 doesn't show it to stay at 350 °C.", "cell": "1.45 nm², with 137 atoms in the slab and its layer, 1×1 k-points and a cutoff of 570 eV", "whole_molecule": {"held_by": "no bond or hydrogen bond, going by distances", "shortest_distances_Å": {"its Cu to an inhibitor's H": 2.55}, "height_of_its_Cu_above_the_undisturbed_layer's_highest_heavy_atom_Å": 1.8, "bader_charge_of_the_bound_molecule_e": -0.06, "binding_energy_eV": {"r²SCAN+rVV10": -1.01, "rev-vdW-DF2": -0.83, "optB88-vdW": -1.3, "HSE06-D3(BJ)": -0.89, "ωB97M-V": -1.03, "spread": "0.47 eV (47%)"}, "vibrations": "estimated", "desorption": {"log10_prefactor_per_second_at_250_C": 18.5, "log10_rate_constant_per_second": {"r²SCAN+rVV10": [7.8, 9.9, 11.3], "rev-vdW-DF2": [9.9, 11.5, 12.6], "optB88-vdW": [4.3, 7.1, 8.9], "HSE06-D3(BJ)": [9.3, 11.0, 12.2], "ωB97M-V": [7.6, 9.7, 11.1], "spread": [5.6, 4.4, 3.7]}}}, "fastest_reaction_by_r²SCAN+rVV10_at_250_C": {"equation": "O–H* + Cu(hfac)₂ → O–Cu(hfac)* + Hhfac", "doubts": ["Some of these results are doubtful; see the notes after them."], "sort": "exchange of its hfac with the face's O–H", "lengths_at_its_top_Å": {"O–H, parting": 1.49, "H–O, forming": 1.06, "Cu–O, forming": 1.86}, "barrier_eV": {"r²SCAN+rVV10": 1.25, "rev-vdW-DF2": 1.38, "optB88-vdW": 1.28, "HSE06-D3(BJ)": 1.37, "ωB97M-V": 1.2, "spread": "0.18 eV (14%)"}, "top_eV": {"r²SCAN+rVV10": 0.25, "rev-vdW-DF2": 0.55, "optB88-vdW": -0.02, "HSE06-D3(BJ)": 0.48, "ωB97M-V": 0.18, "spread": "0.57 eV (228%)"}, "reaction_energy_with_the_by_product_in_the_gas_eV": {"r²SCAN+rVV10": 0.82, "rev-vdW-DF2": 0.78, "optB88-vdW": 0.58, "HSE06-D3(BJ)": 0.76, "ωB97M-V": 0.75, "spread": "0.24 eV (29%)"}, "desorption_barrier_of_the_by_product_eV": {"r²SCAN+rVV10": 0.72, "rev-vdW-DF2": 0.47, "optB88-vdW": 0.83, "HSE06-D3(BJ)": 0.47, "ωB97M-V": 0.73, "spread": "0.36 eV (50%)"}, "vibrations": "calculated and estimated", "log10_prefactor_per_second_at_250_C": 12.2, "notes_on_the_results": {"doubts": ["Its saddle wasn't followed down to the reactants and the products."]}}, "log10_rate_of_the_fastest_reaction_per_site_per_second": {"r²SCAN+rVV10": [-5.9, -5.0, -4.5], "rev-vdW-DF2": [-9.0, -7.8, -6.9], "optB88-vdW": [-3.1, -2.4, -2.3], "HSE06-D3(BJ)": [-8.3, -7.2, -6.4], "ωB97M-V": [-5.1, -4.3, -3.9], "spread": [5.9, 5.4, 4.6]}}}, "comparison": {"about": "These are calculated steps on ideal slabs, and no forecast of whether or where a film grows, even where the methods agree. A rule that we built on such steps called 22 of 50 published cases of selective deposition rightly (44%), where always saying “no selectivity” gets 25. What follows comes from the same states as the rates above. The precursor's uptake is how often an empty site gains it for at least a second. Where the bound molecule stays that long, every collision is assumed to count, less any that a calculated saddle before that state turns back. Otherwise it's the collisions times the chance of its likeliest reaction that leaves its central atom there. It has a range where a product can fall back or carry that atom off, or where the whole molecule, if it ignored its neighbours, would fill most sites but leaves within a second, as the further step that uses that state up takes a second or no time. Where r²SCAN+rVV10 has a by-product leave within that second, its calculated exit is the further step, and gives no range. By our own criterion the inhibitor stays where a lone molecule takes the layer's form within 100 s at 100 Pa, and then can't return to the gas within a second. A form that loses an H to a metal, or an acidic one to a bare metallic nitride's N or a metal's adsorbed O (whose hop to the metal is assumed), stays instead unless it's over 0.2 eV uphill in free energy, with that H adsorbed or gone as H₂ at 0.1 Pa, and always where we lack the H's energy. The layer is then taken to be complete, unless heat removes one of its molecules, or takes one over the top of a scission on a metal (other than a β hydrogen's), within a second, which may only thin it, and the precursor then has no rate. Nor has it where a form that wouldn't last crosses such a top, or loses one of two fragments other than H, sooner than it returns to the gas. Otherwise, where no form stays the surface is taken to be clean, though a few molecules may still break there, and where only another form does, whose layer wasn't calculated, the precursor has no rate. A layer is full by our own cut-off on what a further molecule gains, and a missing molecule's site is as it was before the inhibitor came. Further bonds, cross-links and reactions of a molecule's leftover ligands are left out, and only a few sorts of loss were searched. A form that has given off a by-product is assumed not to return, though on a hydroxylated oxide it might, by taking a neighbouring OH's proton.", "the_inhibitor's_fate": {"Cu(111)": {"r²SCAN+rVV10": ["doesn't stay", "doesn't stay", "doesn't stay"], "rev-vdW-DF2": ["doesn't stay", "doesn't stay", "doesn't stay"], "optB88-vdW": ["doesn't stay", "doesn't stay", "doesn't stay"]}, "SiO₂": {"r²SCAN+rVV10": ["stays", "stays", "is thinned by heat"], "rev-vdW-DF2": ["stays", "stays", "is thinned by heat"], "optB88-vdW": ["stays", "stays", "is thinned by heat"], "HSE06-D3(BJ)": ["stays", "stays", "is thinned by heat"], "ωB97M-V": ["stays", "stays", "is thinned by heat"]}}, "log10_of_the_precursor's_uptake_on_Cu(111)_over_that_on_SiO₂": {"without the inhibitor": {"r²SCAN+rVV10": ["0.0 to 3.2"], "rev-vdW-DF2": [4.7, "2.7 to 5.0", "0.4 to 5.1"], "optB88-vdW": ["0.0 to 1.0", 1.2, "0.1 to 1.8"]}}, "at_250_C": {"the inhibitor": "By r²SCAN+rVV10, on Cu(111) the inhibitor doesn't stay, and on SiO₂ it stays. On SiO₂ the inhibitor's own barrier is rough, as its top is no saddle. On SiO₂ heat removes a better-held molecule of the layer in very roughly 10^1 s (C₃H₉OSi* + H* → C₃H₁₀OSi, +2.2 eV), but that uses up the acidic H, and so only thins it. What that leaves can differ from the calculated gap. On SiO₂ one more molecule would still lower the free energy, by about 0.5 eV. On SiO₂ our full layer is denser than most measured trimethylsilyl layers on silica, so a real one may block far less.", "without the inhibitor": "By r²SCAN+rVV10, on Cu(111) the precursor binds by 1.9 eV and stays, and is assumed to be taken up at every collision, which is an upper limit, as any barrier on its way in is left out. On Cu(111) its bound state already has a bond far longer than in the gas, and so is partly reacted. On SiO₂ the precursor is taken up by reacting (O–H* + Cu(hfac)₂ → O–Cu(hfac)* + Hhfac), at about 10^1 s⁻¹. Its calculated uptake is at least tenfold faster on Cu(111) by all 3 methods. It's over 1 s⁻¹ on both by r²SCAN+rVV10 and optB88-vdW."}}}